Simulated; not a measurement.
{"formula": "Ag3Mo2O8", "space_group": "Cmce", "property": "relaxed structure and formation energy", "method": {"name": "r²SCAN", "program": "dft", "known_error": "On oxides and halides in our tests, it missed measured formation enthalpies by 0.07 eV per atom and volumes by 1% on average. Its competing phases and elements may have used any of our builds. Put on one zero, their energies agreed within 0.13 meV per atom in nine of ten, but about one magnetic run in fifty ended in another state."}, "notes": ["A learned potential took the relaxation's first steps, and DFT finished it. No distortion of lower symmetry was looked for, except any that an order of spins or orbitals brings, so the crystal may be unstable against one.", "The hull is built from a list of measured and predicted phases of these elements, in the same method. Most of those were relaxed by a learned potential and then loosely by DFT, which in a few left the potential's cell as it was.", "In our tests the cohesive energies of 22 transition metals missed by 0.4 eV per atom on average, and a compound carries its elements' errors in proportion.", "A label such as Ag1 counts that element's sites, in the structure's order.", "The formation energy is relative to fcc Ag, bcc Mo and O₂ molecules.", "Our list of phases has no other structure of this formula, so none was compared.", "Without a U, r²SCAN can turn an insulating oxide or halide with moments into a metal.", "r²SCAN can give a metal moments that are too large, or that the real one lacks, and can choose the wrong order."], "caution": "Some of these results are doubtful; see the notes after them.", "values": {"formation_energy_eV_per_atom": -1.354, "energy_above_hull_meV_per_atom": 31, "cohesive_energy_eV_per_atom": 4.63, "band_gap_eV": 0.0, "states_at_fermi_level_per_eV_per_atom": 0.19, "unenhanced_sommerfeld_coefficient_mJ_per_K2_per_mol_of_atoms": 0.45, "density_g_per_cm3": 5.52, "volume_Å3_per_atom": 14.89, "magnetic_order": "ferromagnetic", "kind_of_order_is_decided_in_this_method": false, "net_moment_μB_per_formula_unit": 1.0, "dimensions_of_bonding": 3, "is_polar": false, "nearest_neighbours_Å": {"Mo–O": 1.77, "Ag–O": 2.18}, "neighbours": {"Ag1": "6 O (2 at 2.28 and 4 at 2.56 Å, the nearest two 180° apart) [AgO₆ octahedron, uneven bonds, angles 76 to 104°]", "Ag2": "6 O (2 at 2.18, 2 at 2.38 and 2 at 2.57 Å) [AgO₆ octahedron, uneven bonds, angles 83 to 96°]", "Mo": "4 O (3 at 1.77 and 1 at 1.79 Å) [MoO₄ tetrahedron]", "O1": "1 Mo at 1.79 Å and 3 Ag (1 at 2.28 and 2 at 2.57 Å)", "O2": "1 Mo at 1.77 Å and 2 Ag at 2.38 Å", "O3": "1 Mo at 1.77 Å and 2 Ag at 2.18 and 2.56 Å"}, "shortest_distances_of_other_pairs_Å": {"Ag–Ag": 3.22, "Ag–Mo": 3.61, "Mo–Mo": 3.89}, "lowest_mixture_of_other_formulas": [{"formula": "Ag2MoO4", "space_group": "Fd-3m", "share_of_atoms": 0.538, "formation_energy_eV_per_atom": -1.314, "structure_is_from": "the Materials Project"}, {"formula": "Ag2Mo2O7", "space_group": "P2_1/c", "share_of_atoms": 0.423, "formation_energy_eV_per_atom": -1.599, "structure_is_from": "the Materials Project"}, {"formula": "O2", "space_group": "C2/m", "share_of_atoms": 0.038, "formation_energy_eV_per_atom": -0.028, "structure_is_from": "the Materials Project"}], "energy_above_that_mixture_meV_per_atom": 31}, "structure": {"cell": {"a": 6.947, "b": 12.777, "c": 8.724}, "sites": [["Ag", "4a", 0, 0, 0], ["Ag", "8e", 0.25, 0.1254, 0.25], ["Mo", "8f", 0, 0.1314, 0.6121], ["O", "8f", 0, 0.0222, 0.7402], ["O", "8f", 0, 0.2508, 0.2183], ["O", "16g", 0.2106, 0.1238, 0.4977]], "relaxed_in": "r²SCAN", "before_relaxation": {"source": "a calculated one from the Alexandria database", "space_group": "Cmce", "cell": {"a": 7.438, "b": 13.056, "c": 8.677}, "sites": [["Ag", "4a", 0, 0, 0], ["Ag", "8e", 0.25, 0.1303, 0.25], ["Mo", "8f", 0, 0.1329, 0.6127], ["O", "8f", 0, 0.0272, 0.7493], ["O", "8f", 0, 0.2458, 0.2118], ["O", "16g", 0.2, 0.1226, 0.4967]]}}, "notes_on_the_results": {"notes": ["The states at the Fermi level are averaged over about 0.1 eV. Its bands overlap so little that this average may be what gives it most of them, so they and the Sommerfeld coefficient are only rough.", "Through its 6 O, each Ag shares edges with 4 Ag, and corners with 6 Mo. Through its 4 O, Mo shares corners with 9 Ag.", "The magnetic order is undecided, since the lowest states are too close to rank with confidence.", "It has no gap, as the valence and conduction bands overlap, by at least 0.06 eV."]}, "run_times": {"relaxation_and_ground_state": ["The learned potential PET-MAD, first guess at the structure, which DFT may not use (26 atoms): 15 s on 4 vCPUs (AMD EPYC).", "r²SCAN single point, 2 runs (26 atoms): 19 s (72 k-points, light settings) and 30 s (32 k-points, spin-polarised) on 4 vCPUs (AMD EPYC).", "r²SCAN single point, 15 runs (spin-polarised): from 10 s (26 atoms, 72 k-points, light settings) to 71 s (52 atoms, 120 k-points) on 16 vCPUs (AMD EPYC), summing to 7.4 min.", "r²SCAN relaxation (26 atoms, 120 k-points, spin-polarised, 6 steps): 45 s on 16 vCPUs (AMD EPYC).", "r²SCAN single point with band energies, 4 runs (26 atoms, 240 k-points, spin-polarised): from 34 s (bands at 14 k-points) to 69 s (bands at 108 k-points) on 16 vCPUs (AMD EPYC), summing to 3.0 min.", "Together these used 3.1 vCPU-hours."]}}